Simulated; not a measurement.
{"formula": "ZrP2S6", "space_group": "P4_2/m", "property": "core-level shift in X-ray photoemission", "of": {"line": "S 2p", "reference": "2H-TaS₂, in space group 194"}, "method": {"name": "r²SCAN without spin–orbit coupling, with a core electron taken out of one atom in a supercell of 36 atoms, and the valence electrons relaxed (ΔSCF). Our own script subtracts the reference crystal's result", "program": "VASP 6.6.1, with our DFT code and pydefect 0.10.1 for a charged supercell's images", "known_error": "In our tests on 31 lines of mostly covalent crystals with a gap and no oxygen or halogen, it missed the measured shifts by 0.3 eV on average, usually too high, and by about 0.9 in diamond, AlN and ZnS, while in ionic oxides most shifts were about 1 eV too high."}, "notes": ["The hole leaves the supercell charged. The screening part includes a correction of +0.39 eV for its periodic images, with the electrons' permittivity of 5.0 to 6.9 that our DFT code gives in r²SCAN.", "Counted from the valence band's top, as the known error's measurements of such crystals are too, a shift tells as much of that top as of the atom's charge. Counted from the Fermi level, as most spectra are, the line would lie higher by up to that top's real distance from the conduction band. The top is r²SCAN's, whose error differs between kinds of state, so a small shift between two crystals with unlike tops may be the functional's.", "The sites of S are numbered as the structure lists them, and a value without a site is the mean over its atoms.", "A positive shift is a higher binding energy than the reference's. The initial-state part is from the level's depth in the ground state, and the screening part is positive where the hole is screened less well than in the reference. Satellites, vibrations and surfaces are left out.", "The level's depth is from the crystal's own cell, and the screening part from two runs of the supercell with the same settings, with the hole and without. There the hole's atom is a species of its own, and the others may have softer PAW files.", "The reference was calculated at its measured structure.", "The remaining notes are on the crystal's structure and ground state.", "The gap in r²SCAN is typically 20 to 30% too narrow, by our tests."], "values": {"binding_energy_from_the_valence_band_top_eV": 161.1, "binding_energy_shift_eV": 0.29, "initial_state_part_eV": -0.44, "screening_part_eV": 0.73, "binding_energy_from_the_valence_band_top_by_site_eV": {"S1": 161.26, "S2": 161.01}, "binding_energy_shift_by_site_eV": {"S1": 0.45, "S2": 0.2}, "initial_state_part_by_site_eV": {"S1": -0.21, "S2": -0.55}, "screening_part_by_site_eV": {"S1": 0.67, "S2": 0.76}, "counted_from": "the valence band's top", "reference_counted_from": "the Fermi level"}, "structure": {"cell": {"a": 6.8, "c": 9.548}, "sites": [["Zr", "2e", 0, 0, 0.25], ["P", "4j", 0.0554, 0.3431, 0], ["S", "4j", 0.1807, 0.8405, 0], ["S", "8k", 0.207, 0.3066, 0.1791]], "relaxed_in": "r²SCAN", "starting_structure": "a calculated one from the Materials Project"}, "ground_state": {"method": "r²SCAN", "program": "our DFT code", "energy_above_hull_meV_per_atom": 0, "magnetic_order": "none"}, "run_times": {"this_property": ["Our DFT code, r²SCAN DFPT permittivity and Born charges with their ground state (18 atoms, 54 k-points, further k-points of its own for the field's response): 27 s on 16 vCPUs (AMD EPYC).", "pydefect, image-charge correction: 2 s on 4 vCPUs (AMD EPYC).", "Its runs, timed or not, include those on its reference."]}}